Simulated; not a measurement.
{"material": "Mg2Ni", "space_group": "P6_222 (180)", "method": "Plane-wave PAW DFT in our DFT code, on a perfect, fully ordered crystal, which may really be disordered, or stable only at another pressure or temperature. The main method, r²SCAN, relaxed it at 0 K within its space group, and searched its primitive cell for a lower electronic or magnetic state. Its Fermi surface is in r²SCAN, PBEsol, LAK (the meta-GGA of Lebeda, Aschebrock and Kümmel) and HSE06, all from that structure and any moments, with no further search. Spin–orbit coupling is left out unless it's named. The interpolated bands were cut into sheets at a row of energies, for a thermal mean at 295 K, and Chambers's formula was summed over the electrons' semiclassical orbits on them, without magnetic breakdown. Except in any section on phonons, the scattering isn't calculated. Every state is assumed to have either the same mean free path λ or the same relaxation time, whose size then cancels from the weak-field Hall coefficient. In r²SCAN, PBEsol, LAK and HSE06 the sheets are the program's coarser ones, since the run with the usual ones failed. The Hall tensors for assumed scattering in r²SCAN, PBEsol, LAK and HSE06, at 295 K, and any bands' parts of them, come instead from further runs, in which our own code summed the weak-field limit of Chambers's formula over the sheets' triangles, with no orbits. Those sheets were cut at the usual accuracy.", "definitions": "The Hall tensor R is that of E = (R B) × J, and is negative for electrons. Its mean is a third of its trace. The Hall density is 1/|eR|, from that mean, and counts the carriers only for a single round pocket. ρλ is the resistivity times an equal path, and its mean is that of the mean conductivity. The Hall mobility is the size of the mean R over the mean resistivity, so in an anisotropic metal it mixes directions. It's left out where the anisotropy is extreme, or puts it above the mobility for every choice of axes. The ballistic conductance is per area of the named plane. x lies along a, y in the plane of a and b, and z at right angles to both.", "tests": "Our tests, as shares of a Hall tensor's largest component (or of 0.5e-10 m³/C, if that is more), for assumed scattering: in the main method, finer meshes and sheets moved about 4,000 metals' tensors at 0 K by a median 0.3%, about one in 100 by over 10%, and the worst by 56%. Our own sum over the triangles stands in for the orbits where the usual sheets failed, where ρλ differs over tenfold between directions, or where the tensors at 0 and 295 K lie very far apart. In PBEsol, VASP with BoltzTraP2 repeated 131 cells of up to 8 atoms within a median 2.5% for equal paths and 5% for equal times, though a tenth were over about 20% off, and the worst 73%. The finer settings moved the mean transverse magnetoresistance at 100 T nm by a median 0.3% of itself and up to 20%, where it's over 0.001%. HSE06's k-mesh is twice as coarse as the others', and neither it nor the phonons' meshes were tested.", "lab_check": "Our Hall coefficients missed their lab check, which was fixed beforehand for equal paths. In 15 nonmagnetic compounds at room temperature, two of them silicides and none an aluminide, the main method's differed from the measured ones by a median 59%, with one sign wrong, and 5 of 14 elements' signs were wrong too. For equal times the compounds' differed by 57%, with no sign wrong. With the phonons' own scattering they differed by 39%, with no sign wrong, in the 14 that gave a value. Most of the measurements are of films or were read off figures, and three doubtful ones were left out. Other studies of three of our worst misses, which we looked for only afterwards, differ from those used by up to tenfold and lie nearer to ours, so these figures may overstate our errors up to twofold.", "doubts": ["Some of these results are doubtful; see the notes after them."], "with_the_phonons'_scattering": "Its phonons weren't calculated, so its stability is unchecked too.", "Hall_coefficient_at_295_K_for_assumed_scattering_1e-10_m3_C": {"r²SCAN": {"equal_mean_free_paths": {"field along a": -0.896, "field along c": -2.73, "mean": -1.51}, "equal_relaxation_times": {"field along a": 1.45, "field along c": 0.627, "mean": 1.17}}, "PBEsol": {"equal_mean_free_paths": {"field along a": -1.03, "field along c": -2.55, "mean": -1.54}, "equal_relaxation_times": {"field along a": 1.21, "field along c": 0.478, "mean": 0.963}}, "LAK": {"equal_mean_free_paths": {"field along a": -0.539, "field along c": -2.99, "mean": -1.36}, "equal_relaxation_times": {"field along a": 1.99, "field along c": 0.476, "mean": 1.48}}, "HSE06": {"equal_mean_free_paths": {"field along a": -0.375, "field along c": -0.499, "mean": -0.416}, "equal_relaxation_times": {"field along a": 1.29, "field along c": 0.328, "mean": 0.97}}}, "its_mean_for_equal_paths": {"sign": "All 4 methods with a value have it negative, though they share that assumption.", "range_across_methods_1e-10_m3_C": 1.12, "as_percent_of_their_mean_size": 93.0, "equal_times_give_the_opposite_sign_in": ["r²SCAN", "PBEsol", "LAK", "HSE06"]}, "by_band_in_r²SCAN_for_equal_paths": {"about": "The bands near the Fermi level, upwards in energy, but for those with next to no part. Two that a screw axis sticks together on a face of the zone count as one.", "bands": [{"percent_of_the_conductivity": 0.2, "part_of_the_mean_Hall_coefficient_1e-10_m3_C": 0.123}, {"percent_of_the_conductivity": 2.2, "part_of_the_mean_Hall_coefficient_1e-10_m3_C": 0.497}, {"percent_of_the_conductivity": 7.2, "part_of_the_mean_Hall_coefficient_1e-10_m3_C": 1.31}, {"percent_of_the_conductivity": 34.4, "part_of_the_mean_Hall_coefficient_1e-10_m3_C": 1.51}, {"percent_of_the_conductivity": 49.3, "part_of_the_mean_Hall_coefficient_1e-10_m3_C": -3.15}, {"percent_of_the_conductivity": 6.6, "part_of_the_mean_Hall_coefficient_1e-10_m3_C": -1.78}, {"percent_of_the_conductivity": 0.0, "part_of_the_mean_Hall_coefficient_1e-10_m3_C": -0.016}]}, "magnetoresistance": {"about": "The rise of the resistivity in a field, in % and to no finer than 0.001, for equal paths. It depends only on the field times the path. A mean is over fields and currents along x, y and z. These values have no lab check.", "transverse_mean": {"r²SCAN": {"100 T nm": 7.0, "1000 T nm": 140.0}, "PBEsol": {"100 T nm": 7.1, "1000 T nm": 140.0}, "LAK": {"100 T nm": 7.0, "1000 T nm": 140.0}, "HSE06": {"100 T nm": 6.7, "1000 T nm": 130.0}}, "longitudinal_mean": {"r²SCAN": {"100 T nm": 4.0, "1000 T nm": 55.0}, "PBEsol": {"100 T nm": 4.0, "1000 T nm": 55.0}, "LAK": {"100 T nm": 4.0, "1000 T nm": 54.0}, "HSE06": {"100 T nm": 3.9, "1000 T nm": 55.0}}, "in_r²SCAN_at_100_T_nm": {"field along x": {"current along x": 4.3, "current along y": 7.7, "current along z": 6.5}, "field along y": {"current along x": 7.6, "current along y": 4.5, "current along z": 6.6}, "field along z": {"current along x": 6.8, "current along y": 6.8, "current along z": 3.2}}}, "Fermi_surface": {"r²SCAN": {"rho_lambda_1e-16_ohm_m2": {"along a": 17.1, "along c": 11.8, "mean": 14.9}, "mean_speed_1e5_m_s": 5.07, "ballistic_conductance_1e15_S_m2": {"(0001)": 0.578, "(10-10)": 0.461, "(11-20)": 0.465, "(10-11)": 0.475}}, "PBEsol": {"rho_lambda_1e-16_ohm_m2": {"along a": 16.8, "along c": 11.8, "mean": 14.7}, "mean_speed_1e5_m_s": 5.02, "ballistic_conductance_1e15_S_m2": {"(0001)": 0.582, "(10-10)": 0.468, "(11-20)": 0.473, "(10-11)": 0.482}}, "LAK": {"rho_lambda_1e-16_ohm_m2": {"along a": 17.4, "along c": 11.8, "mean": 15.0}, "mean_speed_1e5_m_s": 4.94, "ballistic_conductance_1e15_S_m2": {"(0001)": 0.576, "(10-10)": 0.455, "(11-20)": 0.461, "(10-11)": 0.469}}, "HSE06": {"rho_lambda_1e-16_ohm_m2": {"along a": 15.9, "along c": 11.0, "mean": 13.8}, "mean_speed_1e5_m_s": 6.95, "ballistic_conductance_1e15_S_m2": {"(0001)": 0.622, "(10-10)": 0.498, "(11-20)": 0.498, "(10-11)": 0.513}}}, "at_0_K": {"Hall_coefficient_1e-10_m3_C": {"r²SCAN": {"equal_mean_free_paths": {"field along a": -2.38, "field along c": -5.53, "mean": -3.43}, "equal_relaxation_times": {"field along a": 0.779, "field along c": -0.152, "mean": 0.469}}}, "largest_change_of_a_component_with_finer_meshes_and_sheets_in_r²SCAN": {"equal_mean_free_paths": {"1e-10_m3_C": 0.007, "percent_of_the_largest_component": 0.1}, "equal_relaxation_times": {"1e-10_m3_C": 0.013, "percent_of_the_largest_component": 1.7}}}, "copper_calculated_likewise": {"Hall_coefficient_at_295_K_1e-10_m3_C": {"with_the_phonons'_scattering": {"r²SCAN": -0.399, "PBEsol": -0.389, "RPBE": -0.477}, "equal_mean_free_paths": {"r²SCAN": -0.357, "PBEsol": -0.358, "LAK": -0.35, "HSE06": -0.375}, "equal_relaxation_times": {"r²SCAN": -0.452, "PBEsol": -0.453, "LAK": -0.444, "HSE06": -0.472}}, "transverse_magnetoresistance_at_100_T_nm_percent": {"r²SCAN": 0.027, "PBEsol": 0.027, "LAK": 0.027, "HSE06": 0.028}}, "structure_in_r²SCAN": {"conventional_cell": {"lengths_A": [5.1498, 5.1498, 13.1047], "angles_deg": [90.0, 90.0, 120.0]}, "primitive_vectors_A": [[5.1498, 0.0, 0.0], [-2.5749, 4.4599, 0.0], [0.0, 0.0, 13.1047]], "fractional_sites": [["Mg", 0.5, 0.0, 0.1156], ["Mg", 0.0, 0.5, 0.7822], ["Mg", 0.5, 0.5, 0.4489], ["Mg", 0.0, 0.5, 0.5511], ["Mg", 0.5, 0.0, 0.8844], ["Mg", 0.5, 0.5, 0.2178], ["Mg", 0.1644, 0.3288, 0.0], ["Mg", 0.6712, 0.8356, 0.6667], ["Mg", 0.1644, 0.8356, 0.3333], ["Mg", 0.8356, 0.6712, 0.0], ["Mg", 0.3288, 0.1644, 0.6667], ["Mg", 0.8356, 0.1644, 0.3333], ["Ni", 0.0, 0.0, 0.5], ["Ni", 0.0, 0.0, 0.1667], ["Ni", 0.0, 0.0, 0.8333], ["Ni", 0.5, 0.0, 0.5], ["Ni", 0.0, 0.5, 0.1667], ["Ni", 0.5, 0.5, 0.8333]]}, "notes_on_the_results": {"doubts": ["In HSE06 the program warned of a possible lower state, with a gap or unpaired spins, though true metals can get that warning too. None was searched for.", "The mean Hall coefficient's sign depends on the scattering: r²SCAN's for equal paths is the opposite of that for equal times, and so may be wrong.", "In r²SCAN its bands' parts of the mean Hall coefficient for equal paths nearly cancel, so unequal scattering could change even its sign.", "In HSE06 the Hall tensor's terms change sharply with energy, which our row of energies may not resolve, so at 295 K it may be 10% off or more."]}, "run_times": ["r²SCAN relaxation of the crystal, with a search for lower electronic states, in our DFT code (18 atoms): 239 s on 32 vCPUs (Intel Xeon).", "r²SCAN Fermi sheets at 295 K, with their orbits in a magnetic field, in our DFT code, in which at least one calculation stopped for want of memory: 89 s on 16 vCPUs (Intel Xeon).", "r²SCAN Fermi sheets at 295 K, with their orbits in a magnetic field, in our DFT code (18 atoms): 221 s on 16 vCPUs (Intel Xeon).", "r²SCAN Fermi sheets at 0 K, with their orbits in a magnetic field, in our DFT code, 2 runs (18 atoms): 47 to 99 s each on 16 vCPUs (AMD EPYC).", "PBEsol Fermi sheets at 295 K, with their orbits in a magnetic field, in our DFT code, in which at least one calculation stopped for want of memory: 100 s on 16 vCPUs (Intel Xeon).", "PBEsol Fermi sheets at 295 K, with their orbits in a magnetic field, in our DFT code (18 atoms): 113 s on 16 vCPUs (Intel Xeon).", "LAK Fermi sheets at 295 K, with their orbits in a magnetic field, in our DFT code, in which at least one calculation stopped for want of memory: 75 s on 16 vCPUs (AMD EPYC).", "LAK Fermi sheets at 295 K, with their orbits in a magnetic field, in our DFT code (18 atoms): 143 s on 16 vCPUs (Intel Xeon).", "HSE06 Fermi sheets at 295 K, with their orbits in a magnetic field, in our DFT code, in which at least one calculation stopped for want of memory: 488 s on 16 vCPUs (Intel Xeon).", "HSE06 Fermi sheets at 295 K, with their orbits in a magnetic field, in our DFT code (18 atoms): 309 s on 16 vCPUs (Intel Xeon).", "r²SCAN Fermi sheets at 295 K, for the sum over their triangles, in our DFT code, in which at least one calculation stopped for want of memory: 47 s on 16 vCPUs (AMD EPYC).", "r²SCAN Fermi sheets at 295 K, for the sum over their triangles, in our DFT code (18 atoms): 402 s on 32 vCPUs (AMD EPYC).", "PBEsol Fermi sheets at 295 K, for the sum over their triangles, in our DFT code, in which at least one calculation stopped for want of memory: 43 s on 16 vCPUs (AMD EPYC).", "PBEsol Fermi sheets at 295 K, for the sum over their triangles, in our DFT code (18 atoms): 440 s on 32 vCPUs (AMD EPYC).", "LAK Fermi sheets at 295 K, for the sum over their triangles, in our DFT code, in which at least one calculation stopped for want of memory: 75 s on 16 vCPUs (Intel Xeon).", "LAK Fermi sheets at 295 K, for the sum over their triangles, in our DFT code (18 atoms): 806 s on 32 vCPUs (Intel Xeon).", "HSE06 Fermi sheets at 295 K, for the sum over their triangles, in our DFT code, in which at least one calculation stopped for want of memory: 235 s on 16 vCPUs (Intel Xeon).", "HSE06 Fermi sheets at 295 K, for the sum over their triangles, in our DFT code (18 atoms): 1,137 s on 32 vCPUs (AMD EPYC)."]}